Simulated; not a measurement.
{"formula": "HgZn(SeCN)4", "space_group": "I-4", "property": "lattice thermal conductivity", "of": {"temperature_K": 600}, "method": {"name": "the phonons' Boltzmann equation with three-phonon, four-phonon and isotope scattering, and wave-like tunnelling between branches, on forces from r²SCAN", "program": "The DFT code, phono3py 4.13 and FourPhonon 1.3, with our own scripts for the force constants", "known_error": "In our tests near 300 K, some in PBEsol, crystals that were too anharmonic for this method or had imaginary modes came out at 0.3 to 4 times the measured value."}, "notes": ["Wavevectors q are in the reciprocal axes of the conventional cell.", "The values leave out spin–orbit coupling.", "The remaining notes are on the crystal's structure and ground state.", "The gap in r²SCAN is typically 20 to 30% too narrow, by our tests."], "caution": "Some of these results are doubtful; see the notes after them.", "structure": {"cell": {"a": 11.3, "c": 4.882}, "sites": [["Hg", "2a", 0, 0, 0], ["Zn", "2c", 0, 0.5, 0.25], ["C", "8g", 0.0693, 0.2839, 0.8912], ["N", "8g", 0.0414, 0.3653, 0.0213], ["Se", "8g", 0.1152, 0.1601, 0.6865]], "relaxed_in": "r²SCAN", "starting_structure": "a measured one from the Crystallography Open Database"}, "values": {"conductivity_W_per_m_K": null}, "ground_state": {"method": "r²SCAN", "program": "dft", "energy_above_hull_meV_per_atom": 345, "magnetic_order": "none"}, "notes_on_the_results": {"notes": ["The conductivity isn't settled, since the calculation gives its phonons a mean width of 53.7% of their frequencies, counting none as over 100%, which is too wide for the method, whose limit is 8%. That width may be the method's error, since the crystal has stiff bonds, with phonons up to 2215 cm⁻¹, and where such bonds swing, as in a molecular ion, this method can overstate four-phonon scattering. Without four-phonon scattering, whose calculated rates are unsure once they are so high, the mean width would be 5.4%. The fitted force constants give no imaginary phonon.", "The solution itself came to 1.32 W/(m K), as a mean over directions. That and the figures below may be far off, and count as no values. In our tests, crystals that were too anharmonic mostly came out at 0.4 to 0.9 times their measured conductivities, but CuI at 4 times. The force constants were fitted to the forces in 100 randomly displaced supercells, with Born charges found by perturbation theory with r²SCAN.", "By direction, the solution came to 1.40 W/(m K) in the plane of a and b, and 1.16 along c.", "The heat capacity is 1.64 MJ/(m³ K). In displacements as large as classical thermal motion's, the cubic forces are 25% of the harmonic ones. The strongest bonds set that figure, which says little of a loosely held atom. Over all the modes, most of which carry little heat, the phonons' widths are on average 53.7% of their frequencies, and would be 5.4% without four-phonon scattering. Four-phonon collisions make 77% of the scattering of those that carry the heat.", "Half of the heat is carried by phonons below 18 cm⁻¹, and nine tenths below 42, in a spectrum that reaches 2215 and whose widest gap runs from 666 to 2184. Half is carried by free paths of over 1.8 nm, in modes that hold 0.48% of the heat capacity. Half is carried by phonons that are faster than 1.1 km/s, and half by those that live longer than 1.4 ps. These medians follow whichever modes still carry the heat, so more scattering can raise them.", "By frequency, in steps of 10 cm⁻¹ from zero, the shares of the heat are 22, 41, 17, 8, 6 and 2%, with 5% above 60. By branch, counted from the lowest at each wavevector, the first 6 carry 31, 23, 31, 3, 4 and 2%, and the other 36 together 6%.", "These are the 8 modes with the largest shares of the heat on this mesh of 550 wavevectors, each with its number of equivalent wavevectors, its frequency, speed and lifetime, and their joint share: branch 3 at q = (1/5, 0, 0), ×4, 15 cm⁻¹, 2.3 km/s, 4.0 ps, 10.0%; branch 1 at q = (1/5, 0, 0), ×4, 6 cm⁻¹, 1.1 km/s, 12 ps, 6.7%; branch 3 at q = (1/5, 1/5, 0), ×4, 18 cm⁻¹, 2.0 km/s, 3.1 ps, 5.0%; branch 1 at q = (1/5, 0, 1/11), ×8, 8 cm⁻¹, 1.0 km/s, 5.5 ps, 4.6%; branch 2 at q = (1/5, 0, 0), ×4, 8 cm⁻¹, 1.2 km/s, 5.7 ps, 3.8%; branch 3 at q = (1/5, 0, 1/11), ×8, 18 cm⁻¹, 1.9 km/s, 0.93 ps, 2.8%; branch 1 at q = (1/5, 1/5, 1/11), ×8, 10 cm⁻¹, 1.1 km/s, 3.3 ps, 2.7%; branch 2 at q = (1/5, 1/5, 0), ×4, 13 cm⁻¹, 1.4 km/s, 2.6 ps, 2.0%. The modes nearest Γ also stand for the longer waves that the mesh misses, so their shares, and those of the lowest frequencies, depend on the mesh. The four-phonon rates are sampled at random, so the lifetime and share of a mode that is scattered mostly that way can be far off.", "It would be 14% higher without four-phonon scattering, the same with one isotope of each element, and the same by relaxation times. Tunnelling between modes gives 97% of it, or 1.3 W/(m K), which is left out of the shares of the heat above. In grains of 100 nm, whose walls scatter every phonon, it is 1.32 W/(m K), or 100% as much. That includes 1.3 W/(m K) of tunnelling, which was calculated again with the walls' scattering added to the modes' widths. Of the heat in those grains, tunnelling aside, half is carried below 18 cm⁻¹ and nine tenths below 43, and the lowest three branches carry 84%. With tunnelling, the conductivity within such a grain is 1.40 W/(m K) along a, 1.40 along b and 1.16 along c. Tunnelling isn't calculated again for the mean values without four-phonon scattering and with one isotope of each element, but is held at 1.3 W/(m K).", "By the fitted force constants, the lowest optical mode at Γ is 36 cm⁻¹, with 48% of its kinetic energy on Hg, 28% on Se and 12% on Zn; and the lowest mode of the waves that double the cell, at q = (1/2, 1/2, 0), is 20 cm⁻¹, moving the atoms mostly along c, with 53% of its kinetic energy on Hg and 37% on Se. Under 40 cm⁻¹ the fit can be off by tens of cm⁻¹, and can hide a weak instability. A mode can be low because its atoms are heavy, so these shares needn't show which atom is held most loosely.", "At 600 K its phonons are strongly damped. Heat then also shifts their frequencies, which is left out, and can change the value by a third or more. The widths and the four-phonon share may be too high, and the conductivity too low, since the crystal has stiff bonds, with phonons up to 2215 cm⁻¹, and where such bonds swing, as in a molecular ion, this method can overstate four-phonon scattering.", "A separate calculation of its harmonic spectrum, by frozen waves, found no imaginary mode at its own wavevectors."]}, "run_times": {"this_property": ["Drawing of randomly displaced supercells: 1 s on 4 vCPUs (AMD EPYC).", "r²SCAN single point, 14 runs: from 19 s to 23 s (both of those: 70 atoms, 2 k-points) on 4 vCPUs (Intel Xeon), summing to 5.0 min.", "r²SCAN single point, 90 runs: from 5 s (56 atoms, 4 k-points) to 59 s (70 atoms, 2×2×2 k-mesh) on 16 vCPUs, summing to 18 min.", "r²SCAN DFPT permittivity and Born charges with their ground state (14 atoms, 48 k-points, further k-points of its own for the field's response): 14 s on 16 vCPUs (Intel Xeon).", "phono3py and FourPhonon, phonon Boltzmann transport with three-phonon scattering and randomly sampled four-phonon processes, after a fit of force constants to given forces (14 atoms, 550 three-phonon q-points): 6.2 min on 16 vCPUs (AMD EPYC).", "Together these used 6.7 vCPU-hours."]}}